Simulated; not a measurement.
{"material": "Mo₀.₂₅W₀.₇₅S₂ on MoSeS", "family": "stacked monolayers of transition-metal dichalcogenides", "design": {"first": "MoSeS", "second": "Mo0.25W0.75S2"}, "what": "The band offsets of one monolayer on another. The barrier for an electron is the second sheet's conduction edge less the first's, and for a hole the first's valence edge less the second's. Where a sheet's two faces are of different elements, the one named last faces the other sheet. A polar sheet's free structure may be given either way up. No sheet's stability was tested. Structures are Cartesian, in Å.", "method": "Each free sheet is relaxed in r²SCAN+rVV10 within its structure type, after a rough relaxation in PBEsol. Its band edges against the vacuum are HSE06's, with r²SCAN's shift by spin–orbit coupling. A slightly strained common cell, relaxed in r²SCAN+rVV10, adds the dipole that joining makes. It stands for a twisted or incommensurate stack, on which the spacing and binding depend. The sheets' mixing of states and screening of each other are left out, as are excitons, and an alloy is one ordered cell. All is in VASP, without spin polarisation.", "check_against_measurements": {"summary": "Five measured barriers for electrons, all between dichalcogenides of Mo, W or Pt, were missed by 0.07 eV on average, and the difference between two that share a sheet by 0.13 eV, against 0.29 for predicting no change. Three are differences of excitons' energies that neglect their binding, so are probably too small (Baranowski 2017, Catanzaro 2023, Zhao 2024), one is converted from a valence offset (Li 2021, with Goryca 2019's gaps), and the only one from tunnelling spectra was missed by 0.26 eV (Zhang 2025). No polar sheet, no sheet of Zr, Hf or Pd, and no gap or binding energy was checked.", "properties": {"barrier for electrons": {"bar": "missed, with only five measured junctions and four independent changes, where it asks for six of each (their error in a change was 0.13 eV, against 0.29 for predicting none)", "least_change_taken_as_resolved": "0.3 eV"}}, "failed": {"barrier for holes": "an error in a change of 1.12 eV, against a bar of 0.35 and 1.07 for predicting no change, mostly through three doubtful measurements among nine"}}, "first": {"name": "MoSeS", "formula": "MoSeS", "structure_type": "trigonal prisms, like MoS₂", "edges_against_the_facing_vacuum_eV": {"r2SCAN": {"valence": -6.197, "conduction": -4.538}, "HSE06": {"valence": -6.444, "conduction": -4.41}, "HSE06_with_spin_orbit_shift": {"valence": -6.354, "conduction": -4.416}}, "edges_in_this_cell's_zone": ["K", "K"], "gap_eV": 1.938, "least_direct_gap_eV": 1.938, "vacuum_rise_from_far_to_facing_side_eV": 0.748, "before_relaxing": {"symbols": ["S", "Mo", "Se"], "cell": [[3.1571, 0.0, 0.0], [-1.57855, 2.734129, 0.0], [0.0, 0.0, 17.374148]], "positions": [[-0.0, 1.822753, 7.0], [0.0, 0.0, 8.576602], [-0.0, 1.822753, 10.374148]]}, "relaxed": {"symbols": ["S", "Mo", "Se"], "cell": [[3.239897, 0.0, 0.0], [-1.619949, 2.805833, 0.0], [0.0, 0.0, 17.215508]], "positions": [[-0.0, 1.870555, 7.0], [-0.0, 0.0, 8.522285], [-0.0, 1.870555, 10.215508]]}}, "second": {"name": "Mo0.25W0.75S2", "formula": "MoW3S8", "structure_type": "trigonal prisms, with the metals ordered in a 2×2 cell", "edges_against_the_facing_vacuum_eV": {"r2SCAN": {"valence": -5.96, "conduction": -4.065}, "HSE06": {"valence": -6.17, "conduction": -3.912}, "HSE06_with_spin_orbit_shift": {"valence": -5.996, "conduction": -3.948}}, "edges_in_this_cell's_zone": ["K", "K"], "gap_eV": 2.048, "least_direct_gap_eV": 2.048, "vacuum_rise_from_far_to_facing_side_eV": -0.0, "before_relaxing": {"symbols": ["S", "Mo", "S", "S", "W", "S", "S", "W", "S", "S", "W", "S"], "cell": [[6.3142, 0.0, 0.0], [-3.1571, 5.468258, 0.0], [0.0, 0.0, 17.153204]], "positions": [[-0.0, 1.822753, 7.0], [0.0, 0.0, 8.576602], [-0.0, 1.822753, 10.153204], [-1.57855, 4.556881, 7.0], [-1.57855, 2.734129, 8.576602], [-1.57855, 4.556881, 10.153204], [3.1571, 1.822753, 7.0], [3.1571, 0.0, 8.576602], [3.1571, 1.822753, 10.153204], [1.57855, 4.556881, 7.0], [1.57855, 2.734129, 8.576602], [1.57855, 4.556881, 10.153204]]}, "relaxed": {"symbols": ["S", "Mo", "S", "S", "W", "S", "S", "W", "S", "S", "W", "S"], "cell": [[6.348721, 0.0, 0.0], [-3.17436, 5.498154, 0.0], [0.0, 0.0, 17.122658]], "positions": [[-0.0, 1.835131, 7.0], [-0.0, 0.0, 8.561329], [-0.0, 1.835131, 10.122658], [-1.58509, 4.580588, 7.0], [-1.58176, 2.752206, 8.561329], [-1.58509, 4.580588, 10.122658], [3.17436, 1.832718, 7.002283], [-0.0, 5.491895, 8.561329], [3.17436, 1.832718, 10.120376], [1.58509, 4.580588, 7.0], [1.58176, 2.752206, 8.561329], [1.58509, 4.580588, 10.122658]]}}, "alignment": "type II, with electrons in MoSeS and holes in Mo₀.₂₅W₀.₇₅S₂, 1.61 eV apart", "barriers_from_first_into_second_eV": {"electron": 0.438, "hole": -0.329}, "stack": {"principal_strains": [[-0.0011, -0.0011], [0.0011, 0.0011]], "spacing_A": 3.399, "rigid_binding_meV_per_A2": 17.68, "rise_of_second_sheet_by_the_dipole_eV": -0.029, "before_relaxing": {"symbols": ["S", "Mo", "Se", "S", "Mo", "Se", "S", "Mo", "Se", "S", "Mo", "Se", "S", "Mo", "Se", "S", "Mo", "Se", "S", "Mo", "Se", "S", "Mo", "Se", "S", "Mo", "Se", "S", "Mo", "Se", "S", "Mo", "Se", "S", "Mo", "Se", "S", "Mo", "Se", "S", "Mo", "Se", "S", "Mo", "Se", "S", "Mo", "Se", "S", "Mo", "Se", "S", "Mo", "Se", "S", "Mo", "Se", "S", "Mo", "Se", "S", "Mo", "Se", "S", "Mo", "Se", "S", "Mo", "Se", "S", "Mo", "Se", "S", "Mo", "Se", "S", "Mo", "Se", "S", "Mo", "Se", "S", "Mo", "S", "S", "W", "S", "S", "W", "S", "S", "W", "S", "S", "Mo", "S", "S", "W", "S", "S", "W", "S", "S", "W", "S", "S", "Mo", "S", "S", "W", "S", "S", "W", "S", "S", "W", "S", "S", "Mo", "S", "S", "W", "S", "S", "W", "S", "S", "W", "S", "S", "Mo", "S", "S", "W", "S", "S", "W", "S", "S", "W", "S", "S", "Mo", "S", "S", "W", "S", "S", "W", "S", "S", "W", "S", "S", "Mo", "S", "S", "W", "S", "S", "W", "S", "S", "W", "S"], "cell": [[16.816078, 0.0, 0.0], [-8.408037, 14.563151, 0.0], [0.0, 0.0, 23.740166]], "positions": [[-3.736905, 12.945023, 10.215508], [-5.605358, 12.945023, 8.693223], [-3.736905, 12.945023, 7.0], [-3.736905, 9.708767, 10.215508], [-5.605358, 9.708768, 8.693223], [-3.736905, 9.708767, 7.0], [-0.934225, 11.326895, 10.215508], [-2.802678, 11.326895, 8.693223], [-0.934225, 11.326895, 7.0], [1.868455, 12.945023, 10.215508], [2e-06, 12.945023, 8.693223], [1.868455, 12.945023, 7.0], [-0.934226, 8.090639, 10.215508], [-2.802679, 8.09064, 8.693223], [-0.934226, 8.090639, 7.0], [1.868454, 9.708767, 10.215508], [1e-06, 9.708768, 8.693223], [1.868454, 9.708767, 7.0], [4.671134, 11.326895, 10.215508], [2.802681, 11.326895, 8.693223], [4.671134, 11.326895, 7.0], [7.473814, 12.945023, 10.215508], [5.605361, 12.945023, 8.693223], [7.473814, 12.945023, 7.0], [-0.934226, 4.854383, 10.215508], [-2.802679, 4.854384, 8.693223], [-0.934226, 4.854383, 7.0], [1.868454, 6.472511, 10.215508], [1e-06, 6.472512, 8.693223], [1.868454, 6.472511, 7.0], [4.671134, 8.090639, 10.215508], [2.802681, 8.09064, 8.693223], [4.671134, 8.090639, 7.0], [7.473814, 9.708767, 10.215508], [5.605361, 9.708768, 8.693223], [7.473814, 9.708767, 7.0], [-6.539585, 11.326895, 10.215508], [8.408041, 11.326895, 8.693223], [-6.539585, 11.326895, 7.0], [1.868453, 3.236256, 10.215508], [0.0, 3.236256, 8.693223], [1.868453, 3.236256, 7.0], [4.671133, 4.854383, 10.215508], [2.80268, 4.854384, 8.693223], [4.671133, 4.854383, 7.0], [7.473813, 6.472511, 10.215508], [5.60536, 6.472512, 8.693223], [7.473813, 6.472511, 7.0], [10.276493, 8.090639, 10.215508], [8.40804, 8.09064, 8.693223], [10.276493, 8.090639, 7.0], [1.868453, -0.0, 10.215508], [0.0, 0.0, 8.693223], [1.868453, -0.0, 7.0], [4.671133, 1.618128, 10.215508], [2.80268, 1.618128, 8.693223], [4.671133, 1.618128, 7.0], [7.473813, 3.236256, 10.215508], [5.60536, 3.236256, 8.693223], [7.473813, 3.236256, 7.0], [10.276493, 4.854383, 10.215508], [8.40804, 4.854384, 8.693223], [10.276493, 4.854383, 7.0], [-3.736906, 6.472511, 10.215508], [11.21072, 6.472512, 8.693223], [-3.736906, 6.472511, 7.0], [7.473812, -0.0, 10.215508], [5.605359, -0.0, 8.693223], [7.473812, -0.0, 7.0], [10.276492, 1.618128, 10.215508], [8.408039, 1.618128, 8.693223], [10.276492, 1.618128, 7.0], [13.079172, 3.236256, 10.215508], [11.210719, 3.236256, 8.693223], [13.079172, 3.236256, 7.0], [13.079172, -0.0, 10.215508], [11.210719, -0.0, 8.693223], [13.079172, -0.0, 7.0], [-0.934227, 1.618128, 10.215508], [14.013399, 1.618128, 8.693223], [-0.934227, 1.618128, 7.0], [9.317824, 6.75581, 16.740166], [9.919189, 8.491801, 15.178837], [9.317824, 6.75581, 13.617508], [9.917607, 3.639244, 16.740166], [10.51361, 5.369942, 15.178837], [9.917607, 3.639244, 13.617508], [6.315744, 7.798317, 16.737883], [8.119517, 3.296596, 15.178837], [6.315744, 7.798317, 13.61979], [6.91869, 4.678099, 16.740166], [7.520994, 6.406614, 15.178837], [6.91869, 4.678099, 13.617508], [10.518971, 0.514459, 16.740166], [11.120336, 2.25045, 15.178837], [10.518971, 0.514459, 13.617508], [2.710717, 11.961044, 16.740166], [3.306721, 13.691742, 15.178837], [2.710717, 11.961044, 13.617508], [7.516892, 1.556967, 16.737883], [0.912627, 11.618397, 15.178837], [7.516892, 1.556967, 13.61979], [-0.288199, 12.9999, 16.740166], [0.314104, 14.728415, 15.178837], [-0.288199, 12.9999, 13.617508], [3.312082, 8.83626, 16.740166], [3.913447, 10.572251, 15.178837], [3.312082, 8.83626, 13.617508], [3.911865, 5.719694, 16.740166], [4.507868, 7.450392, 15.178837], [3.911865, 5.719694, 13.617508], [0.310002, 9.878767, 16.737883], [2.113775, 5.377046, 15.178837], [0.310002, 9.878767, 13.61979], [0.912948, 6.758549, 16.740166], [1.515252, 8.487065, 15.178837], [0.912948, 6.758549, 13.617508], [4.513229, 2.594909, 16.740166], [5.114594, 4.3309, 15.178837], [4.513229, 2.594909, 13.617508], [-3.295025, 14.041495, 16.740166], [5.709016, 1.209041, 15.178837], [-3.295025, 14.041495, 13.617508], [1.51115, 3.637417, 16.737883], [-5.093115, 13.698847, 15.178837], [1.51115, 3.637417, 13.61979], [2.114096, 0.517198, 16.740166], [2.7164, 2.245714, 15.178837], [2.114096, 0.517198, 13.617508], [-2.69366, 10.91671, 16.740166], [-2.092295, 12.652701, 15.178837], [-2.69366, 10.91671, 13.617508], [-2.093877, 7.800144, 16.740166], [-1.497874, 9.530842, 15.178837], [-2.093877, 7.800144, 13.617508], [-5.69574, 11.959218, 16.737883], [-3.891967, 7.457496, 15.178837], [-5.69574, 11.959218, 13.61979], [11.723285, 8.838999, 16.740166], [-4.49049, 10.567515, 15.178837], [11.723285, 8.838999, 13.617508], [-1.492513, 4.675359, 16.740166], [-0.891148, 6.411351, 15.178837], [-1.492513, 4.675359, 13.617508], [15.923349, 1.558793, 16.740166], [-0.296726, 3.289491, 15.178837], [15.923349, 1.558793, 13.617508], [12.321486, 5.717867, 16.737883], [14.125259, 1.216146, 15.178837], [12.321486, 5.717867, 13.61979], [12.924432, 2.597649, 16.740166], [13.526736, 4.326164, 15.178837], [12.924432, 2.597649, 13.617508], [8.116676, 12.99716, 16.740166], [0.31, 0.17, 15.178837], [8.116676, 12.99716, 13.617508], [8.716459, 9.880594, 16.740166], [9.312463, 11.611292, 15.178837], [8.716459, 9.880594, 13.617508], [5.114596, 14.039668, 16.737883], [6.918369, 9.537947, 15.178837], [5.114596, 14.039668, 13.61979], [5.717543, 10.919449, 16.740166], [6.319846, 12.647965, 15.178837], [5.717543, 10.919449, 13.617508]]}, "relaxed": {"symbols": ["S", "Mo", "Se", "S", "Mo", "Se", "S", "Mo", "Se", "S", "Mo", "Se", "S", "Mo", "Se", "S", "Mo", "Se", "S", "Mo", "Se", "S", "Mo", "Se", "S", "Mo", "Se", "S", "Mo", "Se", "S", "Mo", "Se", "S", "Mo", "Se", "S", "Mo", "Se", "S", "Mo", "Se", "S", "Mo", "Se", "S", "Mo", "Se", "S", "Mo", "Se", "S", "Mo", "Se", "S", "Mo", "Se", "S", "Mo", "Se", "S", "Mo", "Se", "S", "Mo", "Se", "S", "Mo", "Se", "S", "Mo", "Se", "S", "Mo", "Se", "S", "Mo", "Se", "S", "Mo", "Se", "S", "Mo", "S", "S", "W", "S", "S", "W", "S", "S", "W", "S", "S", "Mo", "S", "S", "W", "S", "S", "W", "S", "S", "W", "S", "S", "Mo", "S", "S", "W", "S", "S", "W", "S", "S", "W", "S", "S", "Mo", "S", "S", "W", "S", "S", "W", "S", "S", "W", "S", "S", "Mo", "S", "S", "W", "S", "S", "W", "S", "S", "W", "S", "S", "Mo", "S", "S", "W", "S", "S", "W", "S", "S", "W", "S", "S", "Mo", "S", "S", "W", "S", "S", "W", "S", "S", "W", "S"], "cell": [[16.816078, 0.0, 0.0], [-8.408037, 14.563151, 0.0], [0.0, 0.0, 23.741871]], "positions": [[-3.7379, 12.941373, 10.221698], [-5.605698, 12.942918, 8.695827], [-3.736865, 12.944673, 7.001818], [-3.736251, 9.708525, 10.223897], [-5.605415, 9.707989, 8.697832], [-3.736897, 9.708689, 7.002241], [-0.934021, 11.326681, 10.224508], [-2.802428, 11.325956, 8.697594], [-0.93423, 11.326874, 7.002314], [1.866142, 12.947153, 10.223009], [-0.000675, 12.945058, 8.697693], [1.868185, 12.945104, 7.002026], [-0.930691, 8.091937, 10.2219], [-2.801472, 8.091437, 8.697207], [-0.934005, 8.090824, 7.001838], [1.868774, 9.709467, 10.223794], [0.000755, 9.70937, 8.697505], [1.868522, 9.708849, 7.002209], [4.667122, 11.328245, 10.221081], [2.801549, 11.327621, 8.697371], [4.670841, 11.326819, 7.001785], [7.468893, 12.944471, 10.216053], [5.603317, 12.945344, 8.695358], [7.473526, 12.944769, 7.00082], [-0.929894, 4.856074, 10.215286], [-2.80172, 4.856073, 8.695223], [-0.933992, 4.854651, 7.000645], [1.872526, 6.471488, 10.220085], [0.00196, 6.47348, 8.695824], [1.868831, 6.472623, 7.001566], [4.671022, 8.089898, 10.223959], [2.803561, 8.09111, 8.697574], [4.671233, 8.090589, 7.00236], [7.470425, 9.708359, 10.222971], [5.604365, 9.708734, 8.697848], [7.473615, 9.70853, 7.002188], [10.273338, 11.324569, 10.220517], [8.406663, 11.325822, 8.696484], [10.27635, 11.326488, 7.001676], [1.871415, 3.232982, 10.214886], [0.0011, 3.236442, 8.693655], [1.868791, 3.236173, 7.000578], [4.673723, 4.851288, 10.221768], [2.804446, 4.853921, 8.696021], [4.671455, 4.85431, 7.001976], [7.473986, 6.472163, 10.225118], [5.605935, 6.472264, 8.698493], [7.473837, 6.4725, 7.002674], [10.276065, 8.091432, 10.224197], [8.407629, 8.090424, 8.698785], [10.276382, 8.090603, 7.002443], [1.866862, -0.004171, 10.215137], [-0.000842, -0.000961, 8.693897], [1.868457, -0.000378, 7.000611], [4.672057, 1.613257, 10.220073], [2.803416, 1.616298, 8.694864], [4.671348, 1.617882, 7.001568], [7.474741, 3.235515, 10.223983], [5.606093, 3.23515, 8.697542], [7.473831, 3.236302, 7.00237], [10.277516, 4.857479, 10.223053], [8.408051, 4.854695, 8.698714], [10.276369, 4.854628, 7.002207], [13.08221, 6.475815, 10.220729], [11.211051, 6.473491, 8.697894], [13.079193, 6.472799, 7.001716], [7.473302, -0.001101, 10.223776], [5.605442, -0.001682, 8.697013], [7.473753, -6.1e-05, 7.002205], [10.275543, 1.621438, 10.22121], [8.40739, 1.618262, 8.697745], [10.276216, 1.618386, 7.001785], [13.080325, 3.240961, 10.216162], [11.210166, 3.23786, 8.696655], [13.07899, 3.236613, 7.000849], [13.075682, 0.003458, 10.2163], [11.208975, 0.001181, 8.696262], [13.078771, 0.000119, 7.00084], [15.881329, 1.618771, 10.212004], [14.012486, 1.61932, 8.694017], [15.881786, 1.618119, 7.0], [9.317109, 6.754968, 16.738737], [9.919556, 8.490815, 15.178381], [9.316357, 6.753898, 13.614541], [9.917514, 3.639747, 16.738458], [10.512039, 5.369267, 15.17855], [9.916581, 3.63697, 13.617198], [6.316023, 7.798737, 16.736157], [8.118413, 3.297015, 15.177685], [6.315658, 7.799247, 13.617443], [6.91856, 4.678241, 16.738163], [7.520469, 6.406904, 15.17744], [6.917595, 4.680111, 13.615678], [10.51909, 0.514443, 16.739369], [11.119379, 2.248996, 15.180096], [10.51942, 0.511615, 13.617732], [2.710342, 11.960925, 16.738364], [3.306417, 13.690823, 15.178655], [2.712814, 11.958754, 13.617394], [7.516924, 1.556406, 16.73555], [0.912608, 11.61724, 15.177536], [7.516842, 1.557065, 13.618443], [-0.287227, 12.999707, 16.739085], [8.72286, 0.164663, 15.178088], [-0.286944, 12.999757, 13.616147], [3.311688, 8.836176, 16.738284], [3.914221, 10.571673, 15.178488], [3.31192, 8.835752, 13.616056], [3.911683, 5.720562, 16.739578], [4.507952, 7.451701, 15.178583], [3.909792, 5.723109, 13.619396], [0.310457, 9.878466, 16.73644], [2.112882, 5.379697, 15.180515], [0.308862, 9.878204, 13.617202], [0.912375, 6.758783, 16.740152], [1.514578, 8.486869, 15.177634], [0.907993, 6.759198, 13.618987], [4.514142, 2.594951, 16.740281], [5.11431, 4.332535, 15.179466], [4.512882, 2.599937, 13.619393], [-3.29467, 14.041035, 16.739455], [5.708935, 1.209489, 15.178376], [-3.293925, 14.045057, 13.616956], [1.511643, 3.638614, 16.738249], [-5.091728, 13.700344, 15.179669], [1.508421, 3.641943, 13.628257], [2.115041, 0.517533, 16.741064], [2.717378, 2.247946, 15.18151], [2.114844, 0.52222, 13.624522], [-2.692714, 10.917389, 16.737771], [-2.091672, 12.6535, 15.177787], [-2.693587, 10.918341, 13.615538], [-2.09367, 7.800956, 16.739157], [-1.498121, 9.531282, 15.177058], [-2.098077, 7.79949, 13.617601], [-5.695053, 11.959276, 16.736564], [-3.892663, 7.457309, 15.179021], [-5.692659, 11.962235, 13.621672], [-5.09273, 8.838496, 16.738837], [-4.490104, 10.566765, 15.178086], [-5.093596, 8.837503, 13.616054], [-1.493094, 4.675416, 16.740635], [-0.892838, 6.411915, 15.180403], [-1.497409, 4.674177, 13.624786], [-0.892946, 1.558294, 16.741871], [-0.298022, 3.289662, 15.18304], [-0.89216, 1.557347, 13.627964], [12.321409, 5.718112, 16.737227], [14.12492, 1.21432, 15.182778], [12.318118, 5.714661, 13.622939], [12.924508, 2.597269, 16.741176], [13.524808, 4.324627, 15.181462], [12.923036, 2.592757, 13.623359], [8.117776, 12.996949, 16.741111], [0.311408, 0.170201, 15.183685], [8.121729, 12.997519, 13.625297], [8.717205, 9.880318, 16.739479], [9.314468, 11.610381, 15.180132], [8.72017, 9.880435, 13.616699], [5.113961, 14.038719, 16.738756], [6.920421, 9.537674, 15.17807], [5.117921, 14.035081, 13.62515], [5.718355, 10.919242, 16.73874], [6.321325, 12.647094, 15.181401], [5.722292, 10.918485, 13.618769]]}}, "run_times": ["r²SCAN+rVV10 relaxation of a free sheet in VASP, on 10×10 k-points (3 atoms): 259 s on 16 vCPUs (AMD EPYC).", "r²SCAN and HSE06 bands of a free sheet in VASP, on 18×18 k-points (3 atoms): 279 s on 16 vCPUs (Intel Xeon).", "r²SCAN bands of a free sheet with spin–orbit coupling in VASP, on 36×36 k-points (3 atoms): 435 s on 16 vCPUs (Intel Xeon).", "r²SCAN+rVV10 relaxation of a free sheet in VASP, on 5×5 k-points (12 atoms): 1,694 s on 16 vCPUs (AMD EPYC).", "r²SCAN and HSE06 bands of a free sheet in VASP, on 6×6 k-points (12 atoms): 238 s on 60 vCPUs (Intel Xeon).", "r²SCAN bands of a free sheet with spin–orbit coupling in VASP, on 6×6 k-points (12 atoms): 165 s on 60 vCPUs (Intel Xeon).", "r²SCAN+rVV10 search for the stack's spacing in VASP, on 2×2 k-points (165 atoms): 4,932 s on 60 vCPUs (AMD EPYC).", "r²SCAN+rVV10 relaxation of the stack in VASP, on 2×2 k-points (165 atoms): 7,308 s on 60 vCPUs (AMD EPYC).", "r²SCAN+rVV10 energy and dipole of the stack in VASP, on 2×2 k-points (165 atoms): 3,549 s on 60 vCPUs (AMD EPYC).", "r²SCAN+rVV10 energy and dipole of the stack's lower sheet in VASP, on 2×2 k-points (81 atoms): 2,854 s on 60 vCPUs (Intel Xeon).", "r²SCAN+rVV10 energy and dipole of the stack's upper sheet in VASP, on 2×2 k-points (84 atoms): 1,895 s on 60 vCPUs (AMD EPYC)."]}